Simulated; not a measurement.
{"formula": "Zn2InO2(PO4)", "space_group": "C2/c", "property": "spin–orbit splittings at the band edges", "method": {"name": "r²SCAN with spin–orbit coupling", "program": "dft", "known_error": "In our tests on 11 semiconductors with no atom heavier than tellurium, r²SCAN's split-off energies were typically 5% under the measured ones (in Carrier and Wei, arXiv:cond-mat/0403409), while its gaps are usually too narrow, and its spin splittings have had only one test against measurement (Sakano et al., arXiv:1205.3005)."}, "notes": ["The bands, and so the gap, were made self-consistent with spin–orbit coupling, with no atom moved.", "The crystal has an inversion, which with time reversal keeps every level twofold, so no band's spins are split.", "Coordinates of k are in the reciprocal axes of the conventional cell.", "The remaining notes are on the crystal's structure and ground state.", "The gap in r²SCAN is typically 20 to 30% too narrow, by our tests."], "structure": {"cell": {"a": 11.473, "b": 6.41, "c": 6.545, "beta": 105.05}, "sites": [["Zn", "8f", 0.2326, 0.0837, 0.1397], ["In", "4e", 0, 0.8083, 0.25], ["P", "4e", 0, 0.3308, 0.25], ["O", "8f", 0.039, 0.1817, 0.0942], ["O", "8f", 0.1018, 0.4732, 0.3688], ["O", "8f", 0.1861, 0.1319, 0.8147]], "relaxed_in": "r²SCAN", "starting_structure": "a calculated one from the Alexandria database"}, "values": {"r²SCAN_gap_without_the_coupling_eV": 2.8, "r²SCAN_gap_with_the_coupling_eV": 2.8, "valence_top_at": "zone-boundary point k = (1, 0, −0.5)", "conduction_bottom_at": "Γ", "valence_spin_splitting_meV": 0, "valence_spin_splitting_coefficient_α_eV_Å": 0, "conduction_spin_splitting_meV": 0, "conduction_spin_splitting_coefficient_α_eV_Å": 0}, "ground_state": {"method": "r²SCAN", "program": "dft", "energy_above_hull_meV_per_atom": 36, "magnetic_order": "none"}, "notes_on_the_results": {"notes": ["Without the coupling, neither edge is a threefold level that lies clear of the other bands, so no split-off energy is given."]}, "run_times": {"this_property": ["r²SCAN+SOC single point with band energies (20 atoms, 48 k-points, with a search for the band edges over many further k-points): 23 s on 16 vCPUs (AMD EPYC)."]}}